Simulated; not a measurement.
{"formula": "La4InSbS9", "space_group": "P4_12_12", "property": "relaxed structure and ground state", "method": {"name": "LDA", "program": "dft", "in_general": "The crystal is relaxed with density functional theory in a plane-wave PAW code, using LDA, the local density approximation, with spin. DFT starts from a learned potential's guess (PET-MAD or PET-OMat) where that lies near the starting structure, and from the starting structure too where the guess goes far. A few collinear magnetic orders are tried wherever a moment survives, and the relaxation keeps the starting symmetry unless such an order lowers it. All this is at 0 K, for perfectly ordered crystals, without zero-point energy, spin–orbit coupling, a Hubbard U or long-range dispersion forces.", "caveats": ["Its PAW files were made for PBE, and in tests two programs' LDA formation energies typically differed by 0.01 eV per atom, and by 0.02 in oxides."]}, "structure": {"cell": {"a": 10.067, "c": 27.846}, "sites": [["La", "8b", 0.0025, 0.229, 0.1993], ["La", "8b", 0.0098, 0.3529, 0.0525], ["La", "8b", 0.0558, 0.7294, 0.9086], ["La", "8b", 0.0584, 0.2755, 0.9122], ["In", "8b", 0.0132, 0.797, 0.0471], ["Sb", "8b", 0.0098, 0.1444, 0.6943], ["S", "4a", 0.1804, 0.1804, 0], ["S", "4a", 0.806, 0.806, 0], ["S", "8b", 0.002, 0.6051, 0.0999], ["S", "8b", 0.0046, 0.4965, 0.7184], ["S", "8b", 0.0053, 0.9869, 0.1038], ["S", "8b", 0.0059, 0.1795, 0.7881], ["S", "8b", 0.0178, 0.8085, 0.8005], ["S", "8b", 0.1766, 0.7025, 0.6264], ["S", "8b", 0.1905, 0.298, 0.1274], ["S", "8b", 0.198, 0.7897, 0.5035]], "relaxed_in": "LDA", "starting_structure": "a measured one from the Crystallography Open Database", "before_relaxation": {"space_group": "P4_12_12", "cell": {"a": 10.273, "c": 28.312}, "sites": [["La", "8b", 0.003, 0.2319, 0.1991], ["La", "8b", 0.0104, 0.3518, 0.0524], ["La", "8b", 0.0558, 0.729, 0.9082], ["La", "8b", 0.0597, 0.2759, 0.9116], ["In", "8b", 0.0129, 0.7966, 0.0472], ["Sb", "8b", 0.0072, 0.1386, 0.6942], ["S", "4a", 0.1834, 0.1834, 0], ["S", "4a", 0.8107, 0.8107, 0], ["S", "8b", 0.002, 0.6059, 0.0987], ["S", "8b", 0.0032, 0.4964, 0.7182], ["S", "8b", 0.0053, 0.986, 0.1022], ["S", "8b", 0.0075, 0.1763, 0.7883], ["S", "8b", 0.017, 0.8143, 0.8001], ["S", "8b", 0.1757, 0.7026, 0.6264], ["S", "8b", 0.1895, 0.2988, 0.1275], ["S", "8b", 0.194, 0.7945, 0.5035]]}}, "values": {"volume_Å3_per_atom": 23.52, "density_g_per_cm3": 5.09, "formation_energy_eV_per_atom": -1.674, "band_gap_eV": 2.03, "least_direct_gap_eV": 2.08, "magnetic_order": "none"}, "measured": ["The calculation began from the structure of COD 4117406 (Zhao et al., Journal of the American Chemical Society, 2012, doi:10.1021/ja2109008)."], "notes_on_the_results": {"notes": ["Relaxed La₄InSbS₉: space group P4_12_12, 120 atoms in the primitive cell, 23.52 Å³ per atom, 5.09 g/cm³", "Neighbours: La1 has 9 S (6 at 2.80 to 2.89 and 3 at 3.34 to 3.61 Å). La2 has 8 S (6 at 2.80 to 2.88 and 2 at 3.51 to 3.61 Å) [1 more S at 3.95 Å]. La3 has 8 S (7 at 2.79 to 3.14 and 1 at 3.66 Å). La4 has 8 S (6 at 2.79 to 2.90 and 2 at 3.63 to 3.68 Å). In has 4 S (2 at 2.43, 1 at 2.47 and 1 at 2.48 Å) [InS₄ tetrahedron, angles 103 to 114°]. Sb has 4 S at 2.46 to 2.85 Å [SbS₄, all to one side, with angles of 78 to 160°]. S1 has 4 La (2 at 2.85 and 2 at 2.90 Å). S2 has 2 In at 2.47 Å (110° apart) and 4 La (2 at 3.50 and 2 at 3.66 Å). S3 has 1 In at 2.43 Å and 3 La (1 at 2.86, 1 at 2.87 and 1 at 2.89 Å). S4, S8 and S9 have 4 La at 2.79 to 2.86 Å. S5 has 1 In at 2.48 Å, 3 La (1 at 2.85, 1 at 2.88 and 1 at 3.61 Å) and 1 Sb at 2.85 Å. S6 has 2 Sb at 2.48 and 2.64 Å and 3 La (1 at 2.89, 1 at 3.51 and 1 at 3.63 Å). S7 has 1 Sb at 2.46 Å and 4 La (3 at 2.85 to 3.14 and 1 at 3.61 Å). S10 has 1 In at 2.43 Å and 4 La at 2.88 to 3.68 Å. The shortest La–Sb distance is 3.76 Å, Sb–Sb 3.80 Å and La–In 3.90 Å.", "Formation energy: −1.674 eV per atom, from double hcp La (space group P6_3/mmc), tetragonal In (space group I4/mmm), rhombohedral Sb (space group R-3m) and orthorhombic S₈ (space group Fddd).", "Magnetism: no moments survive from a start with parallel spins.", "Band gap (LDA): 2.03 eV, indirect, from Γ to a point near k = (0.38, 0, 0). At their nearest, the two edges' k-points lie 0.24 Å⁻¹ apart. The least direct gap is 2.08 eV, at Γ. Here k is in the reciprocal axes of the conventional cell."]}, "run_times": {"this_calculation": ["The learned potential PET-MAD, first guess at the structure, which DFT may not use (120 atoms): 14 s on 4 vCPUs (Intel Xeon).", "LDA single point, 2 runs (120 atoms): 2.9 min (16 k-points) and 3.0 min (9 k-points, spin-polarised) on 16 vCPUs (Intel Xeon).", "LDA relaxation (120 atoms, 9 k-points, 8 steps): 2.1 min on 16 vCPUs (Intel Xeon).", "LDA single point with band energies, 3 runs (120 atoms, 9 k-points): from 4.1 min (bands at 17 k-points) to 7.9 min (bands at 20 k-points) on 16 vCPUs, summing to 16 min.", "Together these used 6.5 vCPU-hours."]}}